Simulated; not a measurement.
{"formula": "Tl3AsSe3", "space_group": "R3m", "property": "relaxed structure and ground state", "method": {"name": "PBEsol", "program": "VASP 6.6.1", "in_general": "The crystal is relaxed with density functional theory in VASP, a plane-wave PAW code, using PBEsol, a GGA functional, with spin. DFT starts from a learned potential's guess (PET-MAD or PET-OMat) where that lies near the starting structure, and from the starting structure too where the guess goes far. A few collinear magnetic orders are tried wherever a moment survives, and the relaxation keeps the starting symmetry unless such an order lowers it. All this is at 0 K, for perfectly ordered crystals, without zero-point energy, spin–orbit coupling, a Hubbard U or long-range dispersion forces. VASP gives the energies, forces and stresses, and our own optimiser moves the atoms and the cell, with the stress corrected for the finite cutoff.", "caveats": ["Spin–orbit coupling, which is left out, may narrow or close this gap. In our tests on 202 insulators with thallium, pooled over methods from PBE and r²SCAN to hybrids and G₀W₀, it took 0.15 eV off the gap in the median, and up to 1.0."]}, "structure": {"cell": {"a": 9.778, "c": 7.06}, "sites": [["Tl", "9b", 0.1283, 0.8717, 0], ["As", "3a", 0, 0, 0.5941], ["Se", "9b", 0.1276, 0.8724, 0.4421]], "relaxed_in": "PBEsol", "starting_structure": "a calculated one from the Materials Project", "before_relaxation": {"space_group": "R3m", "cell": {"a": 10.11, "c": 7.133}, "sites": [["Tl", "9b", 0.1321, 0.8679, 0], ["As", "3a", 0, 0, 0.5914], ["Se", "9b", 0.1235, 0.8765, 0.4455]]}}, "values": {"volume_Å3_per_atom": 27.84, "density_g_per_cm3": 7.88, "formation_energy_eV_per_atom": -0.262, "band_gap_eV": 0.3, "least_direct_gap_eV": 0.3, "magnetic_order": "none"}, "notes_on_the_results": {"notes": ["Relaxed Tl₃AsSe₃: space group R3m, 7 atoms in the primitive cell, 27.84 Å³ per atom, 7.88 g/cm³", "Neighbours: Tl has 5 Se (1 at 3.12, 2 at 3.13 and 2 at 3.44 Å) and 6 Tl (2 at 3.77 and 4 at 3.84 Å) [1 more Se at 3.94 Å]. As has 3 Se at 2.41 Å [AsSe₃ trigonal pyramid]. Se has 1 As at 2.41 Å and 5 Tl (1 at 3.12, 2 at 3.13 and 2 at 3.44 Å). The shortest Tl–As distance is 3.60 Å.", "Formation energy: −0.262 eV per atom, from hcp Tl (space group P6_3/mmc), grey As (space group R-3m) and trigonal Se (space group P3_121).", "Magnetism: no moments survive from a start with parallel spins.", "Band gap (PBEsol): 0.30 eV, direct, at the zone-boundary point k = (0, 1, 0.5). Spin–orbit coupling, which is left out, may narrow or close this gap. In our tests on 202 insulators with thallium, pooled over methods from PBE and r²SCAN to hybrids and G₀W₀, it took 0.15 eV off the gap in the median, and up to 1.0. Here k is in the reciprocal axes of the conventional cell."]}, "run_times": {"this_calculation": ["VASP, PBEsol single point (7 atoms, 3×3×3 k-mesh, spin-polarised, light settings): 28 s on 16 vCPUs (Intel Xeon).", "The learned potential PET-OMat, finite-difference Hessian to precondition DFT's relaxation, 3 runs (7 atoms): 9 to 11 s each on 4 vCPUs (AMD EPYC), summing to 30 s.", "VASP, PBEsol relaxation, 3 runs (7 atoms): from 59 s (5×5×5 k-mesh, 3 steps) to 1.9 min (3×3×3 k-mesh, 6 steps) on 16 vCPUs, summing to 4.3 min.", "VASP, PBEsol single point with band energies (7 atoms, 5×5×5 k-mesh, bands at 127 k-points): 77 s on 16 vCPUs (AMD EPYC).", "Together these used 99 vCPU-minutes."]}}